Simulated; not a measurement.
{"material": "amorphous Sb₄₆Se₅₄", "nominal_atomic_percent": {"Sb": 46.0, "Se": 54.0}, "how_its_cells_were_made": "A learned potential (a NEP) cooled 6 melts of about 100 atoms (starting temperature 1200 K) at 0.7 to 2.1 K/ps, under 0.3 GPa, and another, PET-MAD, annealed them. VASP, in r²SCAN+rVV10 without spin, then relaxed each glass's atoms and volume at 0 K. The melts were cooled under a load, which was chosen to bring six trial glasses near their measured densities. So fast a quench leaves more disorder than a real glass has, and the composition may really crystallise or unmix.", "cell": "Number 1 of 6. One cell's values scatter about the glass's.", "atoms_in_the_cell": {"Sb": 46, "Se": 54}, "structure": {"method": "A learned potential's quench, last relaxed in r²SCAN+rVV10 by our DFT code.", "cubic_cell_side_angstrom": 14.586, "positions_angstrom": {"Sb": [[8.95, 10.92, 9.0], [1.47, 6.41, 4.31], [2.23, 9.75, 11.16], [11.21, 9.58, 6.14], [11.79, 13.95, 5.87], [10.64, 3.04, 5.24], [14.21, 9.29, 1.32], [11.33, 11.15, 12.65], [1.33, 13.04, 12.63], [1.39, 11.03, 2.79], [1.17, 2.42, 12.42], [7.69, 2.67, 13.37], [12.22, 2.91, 2.3], [9.45, 0.15, 7.53], [8.94, 14.0, 11.6], [2.77, 13.02, 5.07], [5.06, 6.99, 7.26], [4.35, 7.26, 11.75], [8.82, 7.17, 8.18], [4.15, 0.39, 11.27], [13.57, 4.94, 6.74], [5.73, 12.27, 3.2], [4.48, 8.47, 1.77], [1.86, 2.19, 2.05], [9.65, 13.98, 1.65], [0.78, 11.62, 6.71], [7.14, 3.44, 8.03], [4.77, 10.95, 5.6], [5.55, 0.96, 1.75], [11.92, 2.93, 12.9], [5.62, 12.31, 9.07], [7.99, 10.98, 0.26], [0.39, 7.47, 8.92], [0.52, 0.58, 8.99], [11.14, 5.66, 2.32], [8.17, 2.51, 3.82], [3.72, 0.32, 7.0], [8.37, 7.95, 2.55], [11.06, 6.98, 11.72], [4.03, 3.9, 13.96], [13.44, 14.46, 0.98], [13.72, 4.12, 10.93], [4.82, 4.44, 4.03], [0.55, 6.55, 13.75], [10.0, 2.95, 8.02], [5.1, 5.38, 9.69]], "Se": [[13.39, 7.97, 12.45], [7.63, 5.39, 10.2], [7.06, 0.25, 14.13], [10.52, 5.08, 13.42], [4.54, 11.14, 1.25], [7.21, 8.51, 0.21], [0.48, 0.22, 3.0], [13.73, 3.5, 0.17], [13.98, 7.54, 6.49], [5.51, 6.02, 13.72], [10.1, 1.96, 1.07], [3.04, 5.51, 2.36], [11.93, 13.13, 2.58], [6.34, 12.86, 6.65], [10.59, 13.57, 9.58], [10.97, 5.61, 4.99], [4.1, 11.28, 11.8], [8.14, 11.22, 2.86], [5.38, 2.82, 11.93], [2.85, 9.12, 3.88], [8.56, 5.4, 2.03], [14.33, 12.2, 14.56], [14.09, 7.09, 2.64], [10.5, 10.22, 0.34], [1.73, 8.79, 14.39], [8.95, 10.65, 11.62], [6.31, 0.17, 9.78], [14.21, 0.39, 12.1], [3.67, 2.01, 3.94], [0.11, 4.11, 4.51], [9.17, 2.0, 11.29], [13.39, 13.06, 7.79], [11.66, 5.64, 9.65], [3.56, 5.02, 6.25], [8.8, 8.73, 5.84], [1.35, 1.46, 6.71], [10.13, 11.92, 5.81], [2.66, 8.8, 8.58], [13.1, 2.28, 9.14], [7.11, 8.85, 9.14], [14.06, 10.96, 4.58], [1.06, 5.03, 8.45], [2.16, 5.84, 11.76], [7.3, 5.64, 6.52], [11.05, 13.7, 13.16], [5.91, 3.48, 1.18], [3.36, 0.76, 0.34], [2.58, 2.22, 10.12], [8.67, 14.55, 4.04], [3.1, 13.21, 9.0], [0.3, 11.54, 10.82], [6.08, 7.94, 3.77], [6.51, 2.12, 5.77], [11.12, 9.5, 8.79]]}}, "density": {"method": "The volume that VASP's r²SCAN+rVV10 gave after the learned potential's quench.", "known_error": "It was about 4% under the measured density in 32 chalcogenide glasses and films.", "g_per_cm3": 5.28}, "thermal_conductivity": {"method": "Calculated by the harmonic theory of Allen and Feldman, in r²SCAN+rVV10 without spin, by our plane-wave PAW DFT code. That relaxed the cell's atoms again at its volume, to 0.003 eV/Å, and found its force constants by perturbation theory, at 300 eV and Γ. They were interpolated to 4×4×4 wavevectors, with the long-ranged forces of the Born charges. A mode's diffusivity sums its couplings to the others by the heat flux, and we gave that sum's delta function a Gaussian's standard deviation of 0.32 meV, which is four spacings of the lower half of the modes. The modes have Bose–Einstein statistics, and the structure is frozen at every temperature. Anharmonicity, the long free paths of sound waves, any electrons' heat and a film's interfaces are left out.", "known_error": "It usually reads low, and it failed its check on changes. For about 35 chalcogenide glasses and films at room temperature, it gave a median of about 0.75 of the measured value, and 0.6 to 1.15 for eight in ten. Most bulk selenides read about 0.7, as did Ge₂Sb₂Te₅, the best-measured film, while one laboratory's films and two Te-rich glasses mostly read high. It followed the changes among bulk Ge–Ga–Se glasses, but among like tellurides it did worse than assuming none. Other temperatures are unchecked, and many such glasses soften or crystallise below 600 K.", "at_300_k_w_per_m_k": 0.167, "along_x_y_and_z_at_300_k_w_per_m_k": [0.155, 0.166, 0.179], "by_temperature_w_per_m_k": {"100 K": 0.15, "150 K": 0.16, "200 K": 0.164, "250 K": 0.166, "300 K": 0.167, "400 K": 0.168, "500 K": 0.168, "600 K": 0.169}}, "dielectric_response": {"method": "Perturbation theory in r²SCAN+rVV10 by our DFT code, on one shifted k-point, with the ions' part from the harmonic modes at Γ. One soft mode can dominate that part in a cell.", "known_error": "These weren't checked against measurements, and defect levels in a quenched cell's gap can inflate them. In 99 chalcogenide cells the electronic constant was a median 6% above that of a method in VASP, and the static one 9%. In this cell, the program warned that the k-points may be too few for this response.", "electronic_dielectric_constant": 11.6, "static_dielectric_constant": 25.6, "mean_born_charges_e": {"Sb": 2.53, "Se": -2.15}}, "notes_on_the_results": {"remarks": ["1 of the 6 melts showed Bragg peaks at first, and ended amorphous only when cooled again, faster."]}, "run_times": ["r²SCAN+rVV10 relaxation, perturbation theory with a field and Allen–Feldman sums in our DFT code (100 atoms): 1,173 s on 16 vCPUs (AMD EPYC)."]}